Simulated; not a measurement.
{"material": "amorphous SiO₂/largely crystalline HfO₂ with an oxide layer of 75% Nb and 25% Dy", "family": "dipole layers between amorphous silica and largely crystalline hafnia", "design": {"dopant": "Dy", "codopant": "Nb", "share": 75}, "added_cations_1e14_per_cm2": {"Dy": 1.81, "Nb": 5.44}, "method": "Learned potentials made this structure. NEP89 quenched the two films, and PET-MAD relaxed them, and then, with every mass set to 25 u, melted the middle of the stack at 5000 K, held it at 3200 K for 4.5 ps, cooled it to 1400 K in 9 ps and then to 100 K, and relaxed it. r²SCAN in our DFT code at 500 eV (PAW, Γ point, dipole correction) then relaxed it for up to 12 steps, towards 0.12 eV/Å. Atoms tagged 0 stayed where the potentials put them, and those tagged 2 moved as one body. The undoped stacks' and crystalline oxides' values were calculated beforehand in our DFT code, with the same PAW files. A threshold shift is the vacuum step of a blank, which is the same stack with a layer of HfO₂, less this stack's. The learned potential is poor for open 4f shells, so it melted Y in place of Dy, and only the DFT relaxation tells the two apart. There Dy is trivalent, with its 4f electrons held in the core, so their levels are left out of the gap.", "check_against_measurements": "This method missed its check: for six elements, differences between mean shifts were 0.32 V off, where 0.25 was allowed and predicting no change gives 0.44. That supports a large change's direction, and not its size. The other quantities are unchecked. Measured with Dy alone, in other stacks: about −0.25 V from a 1 nm cap, of which an unknown share reached the interface (Van Elshocht et al., Journal of Vacuum Science and Technology B 27, 209, 2009). No measured shift was compared for Nb.", "limits": "There is no silicon channel, gate metal or fixed charge, and the layer was put at the interface by hand. The potentials have no explicit long-range electrostatics. PET-MAD's energies favour large dipoles more than r²SCAN's do, so it probably exaggerates differences between layers. The slab's free faces can set its gap. The melt's height is fixed by an assumed volume for each oxide, which the added thickness mostly repeats.", "note": "This is one small glass. Its step scatters from glass to glass by 0.6 to 1.2 V, depending on the layer, so only the mean of many is a prediction. A state's shares are as our DFT code divides it among the atoms, and another division would give other shares.", "caution": "Some of these results are doubtful; see the notes after them.", "zero_of_the_shifts": "The blank only adds HfO₂ to HfO₂, which should shift nothing, yet its vacuum step lies 0.26 ± 0.05 V from that of the stack with no layer, for an unknown cause. So the zero of these shifts is unsure by about that much, and those from the blank were mostly more negative than the measured ones. This layer's mean shift is negative from the blank and positive from the stack with no layer, so the calculation doesn't show which way it moves a threshold.", "threshold_shift_of_all_cells_V": {"mean": -0.151, "standard_error": 0.07, "cells": 128, "mean_from_the_stack_with_no_layer": 0.113}, "r2SCAN": {"vacuum_step_hafnia_less_silica_eV": -1.763, "slab_gap_eV": 3.336, "highest_filled_state_shares": {"Si": 0.01, "O": 0.94, "Hf": 0.04, "Dy": 0.01, "Nb": 0.0}, "lowest_empty_state_shares": {"Si": 0.0, "O": 0.32, "Hf": 0.06, "Dy": 0.0, "Nb": 0.62}, "threshold_shift_V": -0.149, "largest_force_left_eV_per_angstrom": 0.1, "dopants": {"Dy": {"effective_coordination_number": 5.21, "oxygen_bond_angstrom": 2.278, "share_of_its_oxygens_on_Si": 0.17, "share_of_its_oxygens_on_Hf": 0.75}, "Nb": {"effective_coordination_number": 4.91, "oxygen_bond_angstrom": 1.941, "share_of_its_oxygens_on_Si": 0.17, "share_of_its_oxygens_on_Hf": 0.83}}, "Si_O_Si_bridges": 44, "oxygens_on_one_Si": 8, "O_O_bonds": 0}, "structure_from_the_learned_potentials": {"cell_angstrom": [10.5, 10.5, 30.0], "elements": "Si Si O O O O Si Si O Si Si Si O O Si O O O O O Si Si Si O Si Si O O Si Si O Si O O O O O Si Si O O O O O O O O O O O Si O Si O O O Si O O O Si O O O O O O O O Si Si O O O O O O O O Hf Hf O Hf Hf O O Hf O O Hf Hf O O O Hf O O O O O O O Hf O O Hf Hf Hf Hf O O Hf Hf O O O Hf Hf O O O O O O Hf O O Hf Hf O O O O Hf O O Hf O O O Hf O Hf O Dy O O O O O O O O Dy O O O Nb O O Nb Nb O Nb Nb O O Nb O O", "tags": "01010001011101111101010101100000111011110001101110110101101000011001101012222211222222211221121212121111111222211221222111212212121221111122111111111111111111111111111111", "positions_angstrom": [[0.085, 1.847, 6.433], [1.039, 8.137, 9.454], [5.733, 1.923, 9.095], [1.449, 2.23, 11.082], [9.48, 2.924, 5.802], [9.494, 8.159, 6.373], [8.336, 3.964, 6.429], [1.071, 8.82, 12.404], [6.788, 7.422, 6.143], [3.044, 2.147, 11.311], [6.807, 2.254, 10.243], [3.729, 9.962, 12.459], [6.843, 3.628, 5.854], [3.24, 6.284, 11.403], [4.57, 7.188, 11.246], [3.41, 2.823, 12.742], [5.801, 6.22, 11.58], [10.092, 9.389, 12.666], [8.656, 5.58, 6.324], [1.133, 4.818, 11.748], [0.212, 9.227, 6.724], [0.411, 3.449, 11.305], [4.4, 2.756, 8.7], [9.937, 3.0, 12.504], [8.275, 7.118, 6.805], [8.729, 7.209, 9.93], [1.418, 8.929, 10.809], [4.267, 8.167, 5.362], [3.259, 9.254, 6.112], [3.869, 7.798, 8.48], [1.657, 8.867, 6.0], [5.261, 3.991, 6.115], [6.524, 1.751, 14.18], [8.231, 5.874, 10.682], [2.68, 5.313, 13.83], [4.216, 2.88, 5.49], [4.36, 8.505, 12.139], [6.389, 0.661, 12.979], [6.988, 5.135, 11.392], [3.672, 3.063, 10.107], [1.594, 2.156, 5.884], [10.28, 0.24, 6.237], [2.362, 7.375, 8.908], [4.799, 7.815, 9.775], [2.262, 9.679, 13.136], [8.092, 7.309, 8.425], [8.298, 1.792, 9.751], [3.505, 0.58, 11.278], [6.644, 3.856, 10.463], [3.715, 9.208, 7.682], [10.184, 2.927, 14.1], [8.352, 8.477, 10.882], [5.203, 6.975, 6.041], [7.298, 4.5, 12.835], [8.313, 3.641, 8.009], [7.525, 10.02, 12.925], [8.551, 8.82, 12.494], [0.012, 2.103, 8.034], [10.347, 7.085, 9.76], [4.516, 6.73, 7.48], [3.172, 1.799, 6.161], [5.078, 5.465, 5.415], [3.427, 1.845, 7.772], [1.17, 7.228, 12.786], [10.07, 3.698, 9.967], [3.462, 0.288, 5.604], [4.916, 3.97, 7.727], [8.254, 9.541, 21.018], [6.415, 1.455, 11.58], [9.313, 2.744, 8.903], [2.064, 5.925, 12.44], [0.502, 9.185, 8.342], [9.232, 1.665, 14.557], [4.342, 4.29, 22.826], [1.865, 2.535, 24.583], [4.674, 6.04, 24.637], [9.924, 2.532, 24.638], [1.865, 6.037, 24.584], [2.972, 9.65, 20.663], [2.831, 5.609, 17.557], [3.231, 9.536, 23.11], [7.114, 9.538, 24.582], [5.819, 7.786, 24.212], [0.568, 4.282, 24.213], [4.342, 0.788, 22.826], [1.814, 7.787, 22.625], [0.567, 7.783, 24.212], [9.27, 9.882, 17.178], [8.245, 0.741, 19.125], [0.57, 0.783, 24.213], [8.482, 9.536, 23.11], [7.865, 3.814, 18.823], [0.399, 9.536, 20.827], [9.594, 0.784, 22.825], [2.018, 1.569, 16.608], [7.064, 7.783, 22.625], [0.474, 6.405, 20.399], [1.865, 9.535, 24.583], [0.243, 7.975, 15.285], [7.116, 6.038, 24.585], [2.618, 3.84, 16.378], [5.402, 3.901, 20.354], [1.406, 4.553, 20.593], [2.569, 1.577, 18.607], [3.036, 2.439, 21.015], [1.958, 7.809, 20.394], [9.534, 2.56, 19.332], [3.23, 6.039, 23.111], [5.817, 0.786, 24.213], [4.673, 9.536, 24.637], [7.112, 2.535, 24.582], [4.136, 2.748, 19.282], [6.804, 0.546, 20.51], [9.925, 6.034, 24.635], [1.814, 4.286, 22.627], [6.461, 6.152, 19.265], [8.481, 2.533, 23.111], [8.481, 6.034, 23.11], [4.671, 2.539, 24.638], [8.682, 7.928, 19.225], [0.474, 2.606, 20.762], [5.074, 3.72, 14.858], [9.592, 4.282, 22.826], [5.431, 0.068, 16.792], [3.231, 2.538, 23.11], [7.064, 0.785, 22.626], [10.364, 4.421, 19.139], [5.816, 4.287, 24.214], [10.023, 6.357, 18.511], [7.062, 4.287, 22.627], [2.867, 6.08, 21.072], [1.814, 0.788, 22.625], [9.592, 7.785, 22.823], [7.166, 7.703, 20.468], [8.544, 6.391, 17.18], [2.566, 10.014, 17.007], [1.706, 0.872, 20.478], [1.216, 2.791, 14.57], [4.343, 7.788, 22.824], [9.924, 9.533, 24.637], [0.738, 9.152, 16.658], [8.068, 2.583, 20.969], [7.221, 3.799, 14.61], [8.18, 5.931, 21.04], [4.34, 9.396, 18.375], [5.996, 8.057, 17.312], [5.904, 9.189, 20.074], [4.988, 2.762, 17.444], [4.92, 0.068, 13.369], [0.507, 8.389, 18.591], [0.964, 6.166, 17.183], [9.331, 4.202, 14.728], [2.739, 4.367, 19.076], [9.242, 6.48, 15.01], [0.221, 0.74, 19.05], [4.718, 5.689, 16.966], [6.998, 5.536, 15.503], [6.45, 6.348, 17.27], [3.092, 7.446, 18.684], [3.563, 1.627, 15.341], [3.244, 3.609, 14.517], [9.094, 1.154, 16.39], [7.425, 2.163, 16.391], [7.146, 4.375, 20.399], [9.618, 9.662, 19.465], [10.068, 2.417, 17.278], [8.346, 7.535, 13.411], [5.444, 1.664, 16.042], [0.53, 0.5, 15.858], [5.19, 1.075, 19.588]]}, "structure_after_r2SCAN": {"cell_angstrom": [10.5, 10.5, 30.0], "elements": "Si Si O O O O Si Si O Si Si Si O O Si O O O O O Si Si Si O Si Si O O Si Si O Si O O O O O Si Si O O O O O O O O O O O Si O Si O O O Si O O O Si O O O O O O O O Si Si O O O O O O O O Hf Hf O Hf Hf O O Hf O O Hf Hf O O O Hf O O O O O O O Hf O O Hf Hf Hf Hf O O Hf Hf O O O Hf Hf O O O O O O Hf O O Hf Hf O O O O Hf O O Hf O O O Hf O Hf O Dy O O O O O O O O Dy O O O Nb O O Nb Nb O Nb Nb O O Nb O O", "tags": "01010001011101111101010101100000111011110001101110110101101000011001101012222211222222211221121212121111111222211221222111212212121221111122111111111111111111111111111111", "positions_angstrom": [[0.085, 1.847, 6.433], [1.057, 8.156, 9.453], [5.733, 1.923, 9.095], [1.511, 2.269, 11.135], [9.48, 2.924, 5.802], [9.494, 8.159, 6.373], [8.336, 3.964, 6.429], [1.138, 8.872, 12.38], [6.788, 7.422, 6.143], [3.109, 2.217, 11.346], [6.804, 2.278, 10.249], [3.838, 10.027, 12.479], [6.843, 3.628, 5.854], [3.311, 6.416, 11.431], [4.667, 7.267, 11.244], [3.495, 2.927, 12.764], [5.873, 6.273, 11.596], [10.165, 9.47, 12.625], [8.656, 5.58, 6.324], [1.246, 4.887, 11.65], [0.212, 9.227, 6.724], [0.484, 3.507, 11.298], [4.4, 2.756, 8.7], [10.073, 3.138, 12.571], [8.275, 7.118, 6.805], [8.747, 7.234, 9.931], [1.48, 8.963, 10.788], [4.267, 8.167, 5.362], [3.259, 9.254, 6.112], [3.869, 7.798, 8.48], [1.657, 8.867, 6.0], [5.261, 3.991, 6.115], [6.636, 1.834, 14.231], [8.277, 5.884, 10.67], [2.727, 5.41, 13.81], [4.216, 2.88, 5.49], [4.537, 8.613, 12.114], [6.464, 0.745, 13.025], [7.042, 5.164, 11.404], [3.702, 3.11, 10.111], [1.594, 2.156, 5.884], [10.28, 0.24, 6.237], [2.362, 7.375, 8.908], [4.833, 7.837, 9.749], [2.364, 9.684, 13.114], [8.092, 7.309, 8.425], [8.292, 1.805, 9.757], [3.594, 0.66, 11.323], [6.657, 3.878, 10.499], [3.715, 9.208, 7.682], [10.328, 3.122, 14.162], [8.376, 8.495, 10.906], [5.203, 6.975, 6.041], [7.397, 4.575, 12.86], [8.313, 3.641, 8.009], [7.61, 10.114, 12.937], [8.619, 8.899, 12.499], [0.012, 2.103, 8.034], [10.365, 7.116, 9.78], [4.516, 6.73, 7.48], [3.172, 1.799, 6.161], [5.078, 5.465, 5.415], [3.427, 1.845, 7.772], [1.183, 7.277, 12.781], [10.089, 3.678, 9.984], [3.462, 0.288, 5.604], [4.916, 3.97, 7.727], [8.373, 9.823, 21.069], [6.426, 1.508, 11.611], [9.313, 2.744, 8.903], [2.115, 6.001, 12.41], [0.502, 9.185, 8.342], [9.32, 1.922, 14.666], [4.454, 4.575, 22.885], [1.977, 2.819, 24.642], [4.786, 6.324, 24.696], [10.036, 2.817, 24.697], [1.978, 6.322, 24.643], [3.089, 9.917, 20.696], [2.96, 5.838, 17.553], [3.344, 9.821, 23.169], [7.226, 9.823, 24.641], [5.931, 8.07, 24.271], [0.68, 4.567, 24.272], [4.454, 1.072, 22.885], [1.926, 8.072, 22.684], [0.679, 8.068, 24.271], [9.41, 10.088, 17.318], [8.358, 1.02, 19.162], [0.682, 1.068, 24.272], [8.594, 9.82, 23.169], [8.018, 4.115, 18.894], [0.515, 9.811, 20.887], [9.706, 1.069, 22.884], [2.11, 1.811, 16.668], [7.176, 8.068, 22.684], [0.62, 6.65, 20.451], [1.977, 9.82, 24.642], [0.35, 8.25, 15.322], [7.228, 6.323, 24.644], [2.759, 4.077, 16.393], [5.51, 4.194, 20.388], [1.578, 4.803, 20.636], [2.656, 1.897, 18.664], [3.147, 2.758, 21.061], [2.089, 8.069, 20.423], [9.664, 2.845, 19.404], [3.343, 6.324, 23.17], [5.929, 1.07, 24.272], [4.786, 9.821, 24.696], [7.224, 2.82, 24.641], [4.268, 3.015, 19.3], [6.929, 0.821, 20.555], [10.037, 6.318, 24.694], [1.926, 4.571, 22.686], [6.586, 6.418, 19.327], [8.593, 2.818, 23.17], [8.594, 6.319, 23.169], [4.784, 2.824, 24.697], [8.821, 8.17, 19.307], [0.589, 2.874, 20.845], [5.208, 3.865, 14.852], [9.704, 4.566, 22.885], [5.541, 0.258, 16.851], [3.344, 2.823, 23.169], [7.176, 1.07, 22.685], [10.542, 4.668, 19.182], [5.929, 4.572, 24.273], [10.161, 6.604, 18.57], [7.174, 4.572, 22.686], [3.01, 6.357, 21.126], [1.926, 1.073, 22.684], [9.705, 8.07, 22.882], [7.286, 7.966, 20.513], [8.684, 6.652, 17.232], [2.67, 10.29, 17.097], [1.835, 1.162, 20.529], [1.347, 2.93, 14.662], [4.455, 8.073, 22.883], [10.036, 9.818, 24.696], [0.861, 9.377, 16.727], [8.185, 2.855, 21.028], [7.382, 3.94, 14.658], [8.298, 6.204, 21.105], [4.458, 9.611, 18.436], [6.124, 8.26, 17.335], [6.051, 9.462, 20.089], [5.119, 2.961, 17.48], [4.992, 0.15, 13.437], [0.643, 8.63, 18.677], [1.089, 6.446, 17.224], [9.516, 4.433, 14.747], [2.896, 4.66, 19.103], [9.404, 6.675, 15.073], [0.338, 1.022, 19.129], [4.868, 5.895, 17.011], [7.171, 5.655, 15.58], [6.594, 6.558, 17.312], [3.22, 7.694, 18.713], [3.667, 1.818, 15.401], [3.372, 3.754, 14.518], [9.192, 1.368, 16.498], [7.526, 2.374, 16.457], [7.257, 4.648, 20.468], [9.735, 9.926, 19.525], [10.148, 2.67, 17.343], [8.437, 7.655, 13.476], [5.549, 1.837, 16.07], [0.602, 0.729, 15.953], [5.288, 1.349, 19.692]]}, "notes_on_the_results": {"known_limit": "Where our DFT code holds a lanthanide's 4f shell in the core, it uses pslibrary's PAW files with an added f projector. That projector was set by agreement with VASP, so a repeat in VASP isn't wholly independent. "}, "run_times": ["melt and quench of 2 cells with the learned potential PET-MAD, 64 runs (170 atoms): 2,602 to 6,623 s each on 4 vCPUs (AMD EPYC, Intel Xeon).", "r²SCAN relaxation in our DFT code, 128 runs (170 atoms): 112 to 731 s each on 16 vCPUs (AMD EPYC, Intel Xeon).", "HSE06 single point in our DFT code, 4 runs (170 atoms): 587 to 910 s each on 16 vCPUs (AMD EPYC, Intel Xeon)."]}